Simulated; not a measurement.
{"material": "amorphous Hf₅₂Sc₄₈ oxynitride with 29% N", "nominal_atomic_percent": {"Hf": 20.5, "N": 17.57, "O": 43.02, "Sc": 18.92}, "how_its_cells_were_made": "The learned potential PET-MAD-S 1.6 cooled 6 melts of about 99 atoms (starting temperature 4400 to 4500 K) at 96 to 890 K/ps, with its pressure corrected to DFT's, to 45% of their starting temperature, and then to 300 K in a few ps. VASP, in r²SCAN+rVV10 without spin, then relaxed each glass's atoms and volume at 0 K. Springs kept the hot anions from pairing. So fast a quench leaves more disorder than a real glass has, and the composition may really crystallise or unmix.", "cell": "Number 1 of 6. One cell's values scatter about the glass's.", "atoms_in_the_cell": {"Hf": 20, "N": 17, "O": 43, "Sc": 19}, "structure": {"method": "A learned potential's quench, last relaxed in r²SCAN+rVV10 by our DFT code.", "cubic_cell_side_angstrom": 10.626, "positions_angstrom": {"Hf": [[5.19, 7.0, 2.62], [1.65, 7.11, 2.65], [7.39, 1.66, 8.21], [1.78, 1.58, 0.1], [10.35, 8.49, 0.09], [6.06, 9.32, 5.84], [5.05, 7.29, 8.11], [7.5, 1.57, 0.7], [4.53, 0.07, 1.92], [6.81, 4.83, 10.42], [2.67, 2.45, 7.15], [0.86, 10.29, 2.52], [7.11, 6.49, 5.19], [8.33, 8.98, 7.96], [5.89, 1.66, 4.75], [7.45, 4.17, 2.93], [10.43, 8.33, 5.33], [3.67, 5.11, 4.92], [2.56, 5.03, 9.84], [10.48, 0.95, 5.8]], "N": [[8.52, 8.07, 4.45], [8.53, 5.2, 4.29], [9.94, 9.83, 6.98], [3.53, 0.43, 0.17], [6.73, 0.01, 1.77], [1.92, 1.02, 5.77], [5.2, 8.66, 9.67], [6.21, 3.12, 1.06], [6.37, 3.38, 8.97], [10.0, 0.33, 3.91], [1.32, 1.78, 2.26], [5.71, 5.05, 3.68], [7.1, 7.69, 6.94], [3.34, 6.67, 3.62], [1.18, 1.86, 8.63], [4.4, 8.94, 7.0], [6.89, 10.4, 7.54]], "O": [[4.12, 1.48, 8.05], [5.77, 7.86, 4.4], [4.71, 5.83, 6.53], [8.84, 4.64, 9.64], [9.71, 4.42, 7.07], [9.72, 9.07, 2.0], [1.68, 8.23, 6.41], [4.24, 3.0, 5.67], [1.28, 8.73, 9.41], [6.67, 2.48, 6.45], [3.65, 3.93, 8.51], [10.13, 6.76, 6.55], [1.98, 4.46, 5.91], [3.05, 3.8, 3.4], [1.67, 8.65, 1.33], [8.05, 5.4, 1.43], [10.36, 6.72, 1.12], [8.55, 9.48, 10.01], [0.05, 4.35, 2.69], [8.83, 2.84, 1.6], [7.09, 0.06, 4.71], [5.18, 5.65, 0.95], [7.24, 4.99, 6.63], [10.3, 2.92, 5.04], [4.61, 0.16, 5.14], [7.68, 2.52, 4.03], [0.22, 6.65, 3.97], [8.89, 1.68, 9.67], [3.28, 3.28, 0.48], [4.5, 8.68, 1.61], [3.21, 6.82, 9.14], [4.75, 1.88, 3.04], [0.39, 0.11, 0.24], [1.29, 8.89, 3.98], [2.94, 10.52, 3.18], [9.22, 1.89, 7.21], [2.24, 5.74, 1.14], [7.14, 7.77, 1.99], [6.24, 0.91, 9.81], [0.97, 5.29, 8.74], [9.6, 7.44, 8.99], [0.78, 3.59, 0.04], [6.6, 6.22, 9.05]], "Sc": [[10.04, 2.38, 3.12], [2.88, 1.78, 4.01], [10.34, 0.43, 8.87], [8.19, 9.79, 3.27], [10.34, 3.49, 8.71], [4.73, 2.42, 9.84], [0.09, 5.05, 5.3], [8.39, 3.47, 5.82], [5.5, 4.04, 7.25], [3.2, 8.63, 10.45], [1.74, 3.86, 1.95], [1.0, 7.27, 8.02], [9.86, 4.75, 0.8], [6.73, 8.97, 0.44], [4.99, 10.32, 8.52], [2.88, 9.57, 5.48], [8.57, 5.92, 7.96], [8.99, 6.93, 2.76], [4.64, 3.93, 2.02]]}}, "density": {"method": "The volume that VASP's r²SCAN+rVV10 gave after the learned potential's quench.", "known_error": "It was 4% from the measured density (root mean square) in 45 oxide glasses and dense films.", "g_per_cm3": 7.4}, "thermal_conductivity": {"method": "Calculated by the harmonic theory of Allen and Feldman, in r²SCAN+rVV10 without spin, by our plane-wave PAW DFT code. That relaxed the cell's atoms again at its volume, to 0.003 eV/Å, and found its force constants by perturbation theory, at 500 eV and Γ. They were interpolated to 4×4×4 wavevectors, with the long-ranged forces of the Born charges. A mode's diffusivity sums its couplings to the others by the heat flux, and we gave that sum's delta function a Gaussian's standard deviation of 1.2 meV, which is four spacings of the lower half of the modes. The modes have Bose–Einstein statistics, and the structure is frozen at every temperature. Anharmonicity, the long free paths of sound waves, any electrons' heat and a film's interfaces are left out.", "known_error": "It usually reads low, and it failed its check on films. For about 55 bulk oxide glasses at room temperature, it gave a median 0.8 of the measured value, and 0.65 to 1.1 for eight in ten. About a quarter of those were measured as diffusivities, which we multiplied by our own heat capacities. For 19 oxide and nitride films the median was 0.8 too, but that range was 0.5 to 1.6, and it predicted the changes between one laboratory's films no better than assuming none. In–Zn and In–Ga–Zn oxides read 0.45 to 0.75, and no oxide of Hf or Zr could be checked. Other temperatures are nearly unchecked, and the cold values can be much lower still, as Si₃N₄'s was at 100 K.", "at_300_k_w_per_m_k": 0.892, "along_x_y_and_z_at_300_k_w_per_m_k": [0.852, 0.946, 0.878], "by_temperature_w_per_m_k": {"100 K": 0.412, "150 K": 0.59, "200 K": 0.725, "250 K": 0.823, "300 K": 0.892, "400 K": 0.977, "500 K": 1.02, "600 K": 1.05}}, "dielectric_response": {"method": "Perturbation theory in r²SCAN+rVV10 by our DFT code, on a shifted 2×2×2 mesh, with the ions' part from the harmonic modes at Γ. One soft mode can dominate that part in a cell.", "known_error": "These weren't themselves checked against measurements. In 356 oxide cells both constants were a median 2% above those of a method in VASP, whose static constant erred by about 25% against measured oxides. That one was 1.6 to 1.8 times too high for five of nine films with much La or Zr, and only 0.4 to 0.6 of the four highest measured constants, those of Nb₂O₅, SrTa₂O₆, LaLuO₃ and a bismuth borate.", "electronic_dielectric_constant": 5.45, "static_dielectric_constant": 24.5, "mean_born_charges_e": {"Hf": 4.89, "N": -3.24, "O": -2.66, "Sc": 3.77}}, "notes_on_the_results": {"remarks": ["2 of the 6 melts showed Bragg peaks at first, and ended amorphous only when cooled again, faster."]}, "run_times": ["r²SCAN+rVV10 relaxation, perturbation theory with a field and Allen–Feldman sums in our DFT code (99 atoms): 781 s on 16 vCPUs (AMD EPYC)."]}